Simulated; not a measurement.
{"formula": "YSc2RhGa3Ge2", "space_group": "Amm2", "property": "electric field gradients and quadrupole couplings", "method": {"name": "r²SCAN", "program": "dft", "known_error": "In our tests on 74 crystals, 83 quadrupole couplings of various elements lay typically 10% from the measured ones, and within 25% four times in five, though small ones can be far off."}, "notes": ["The gradients are for atoms at rest. Vzz is the tensor's principal value of largest size. A coupling is the size of eQVzz/h, for the isotope's tabulated quadrupole moment Q (Stone, IAEA, INDC(NDS)-0833, 2021). A site's number counts its element's sites in the structure's order."], "caution": "Some of these results are doubtful; see the notes after them.", "structure": {"cell": {"a": 4.104, "b": 11.794, "c": 6.691}, "sites": [["Y", "2a", 0, 0, 0], ["Sc", "4d", 0, 0.2056, 0.382], ["Rh", "2a", 0, 0, 0.5714], ["Ga", "2b", 0.5, 0, 0.3455], ["Ga", "4e", 0.5, 0.1188, 0.6994], ["Ge", "4e", 0.5, 0.1722, 0.0849]], "relaxed_in": "r²SCAN", "starting_structure": "a calculated one from the Open Quantum Materials Database"}, "values": {"sites": {"Y": {"Vzz_1e21_V_per_m2": 2.63, "asymmetry": 0.2}, "Sc": {"Vzz_1e21_V_per_m2": 1.2, "asymmetry": 0.55, "isotope": "45Sc", "quadrupole_coupling_size_MHz": 6.36, "highest_NQR_line_MHz": 1.32}, "Rh": {"Vzz_1e21_V_per_m2": 3.47, "asymmetry": 0.7}, "Ga1": {"Vzz_1e21_V_per_m2": -10.5, "asymmetry": 0.43, "Vzz_axis": "along a", "isotope": "69Ga", "quadrupole_coupling_size_MHz": 43.6, "highest_NQR_line_MHz": 22.5}, "Ga2": {"Vzz_1e21_V_per_m2": -8.56, "asymmetry": 0.2, "Vzz_axis": "along a", "isotope": "69Ga", "quadrupole_coupling_size_MHz": 35.4, "highest_NQR_line_MHz": 17.8}, "Ge": {"Vzz_1e21_V_per_m2": -9.36, "asymmetry": 0.2, "isotope": "73Ge", "quadrupole_coupling_size_MHz": 44.4, "highest_NQR_line_MHz": 7.37}}}, "ground_state": {"method": "r²SCAN", "program": "dft", "energy_above_hull_meV_per_atom": 6, "magnetic_order": "none"}, "notes_on_the_results": {"notes": ["By Löwdin's projections, Ga1's p orbital along the axis of Vzz holds 0.96 electrons, and the two across it 0.68 each on average; Ga2's p orbital along the axis of Vzz holds 0.97 electrons, and the two across it 0.69 each on average. These counts move charge from anions to cations, so they compare only between sites with like neighbours, and to about 0.03 electron. In our tests such counts followed large changes of a gradient, but not always those of about 10%.", "At Y, Sc, Rh and Ge, a coarser mesh of k-points may change the gradient by up to a quarter, or by 0.04 × 10²¹ V/m² where it is small."]}, "run_times": {"this_property": ["r²SCAN single point with electric field gradients, 2 runs (9 atoms): 21 s (1,152 k-points) and 32 s (2,448 k-points) on 16 vCPUs (AMD EPYC).", "r²SCAN single point (9 atoms, 540 k-points): 54 s on 4 vCPUs (AMD EPYC).", "Together these used 18 vCPU-minutes."]}}